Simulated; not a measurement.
{"formula": "Pb3Y2Sn3S12", "space_group": "Pmc2_1", "property": "Bader charges", "method": {"name": "r²SCAN, with Bader's analysis of the density", "program": "our DFT code", "known_error": "In our tests on over 100 crystals, our DFT code's and VASP's mean charges of an element differed by 0.01 e in the median, and by about 0.3 e at most, in perchlorates, where our DFT code's match a calculation with all the electrons."}, "notes": ["Sites are numbered by element in the order of the structure's list, and are given only where an element's atoms differ by 0.05 e or more.", "A Bader charge is not an oxidation state: in a salt it's usually smaller, and in an alloy it also counts how the atoms share the space.", "Our own script averages the atoms' charges, and gives any maximum of the density on a bond between two like atoms of a non-metal or metalloid to those atoms.", "The values leave out spin–orbit coupling."], "caution": "The crystal's structure or ground state is in some doubt; see the notes after the results.", "values": {"mean_charges_e": {"Pb": 1.15, "Y": 2.04, "Sn": 1.68, "S": -1.05}, "charges_of_unlike_sites_e": {"Sn1": 1.7, "Sn2": 1.7, "Sn3": 1.63, "S1": -1.01, "S2": -1.01, "S3": -1.03, "S4": -0.99, "S5": -0.94, "S6": -1.13, "S7": -1.15, "S8": -0.97, "S9": -0.94, "S10": -1.12, "S11": -1.11, "S12": -1.14}, "mean_basin_volumes_Å3": {"Pb": 23.3, "Y": 14.6, "Sn": 15.3, "S": 26.6}}, "structure": {"cell": {"a": 3.919, "b": 20.379, "c": 11.619}, "sites": [["Pb", "2a", 0, 0.0845, 0], ["Pb", "2a", 0, 0.2619, 0.193], ["Pb", "2a", 0, 0.3774, 0.5597], ["Y", "2a", 0, 0.1066, 0.6182], ["Y", "2a", 0, 0.4119, 0.934], ["Sn", "2b", 0.5, 0.0901, 0.3113], ["Sn", "2b", 0.5, 0.2496, 0.7924], ["Sn", "2b", 0.5, 0.429, 0.2821], ["S", "2a", 0, 0.0191, 0.2279], ["S", "2a", 0, 0.1598, 0.3923], ["S", "2a", 0, 0.2436, 0.6412], ["S", "2a", 0, 0.2607, 0.9361], ["S", "2a", 0, 0.495, 0.2269], ["S", "2b", 0.5, 0.0324, 0.5041], ["S", "2b", 0.5, 0.1254, 0.7841], ["S", "2b", 0.5, 0.1586, 0.1303], ["S", "2b", 0.5, 0.3254, 0.3875], ["S", "2b", 0.5, 0.3628, 0.0951], ["S", "2b", 0.5, 0.3724, 0.771], ["S", "2b", 0.5, 0.4907, 0.4713]], "relaxed_in": "r²SCAN", "starting_structure": "a calculated one from the Materials Project"}, "ground_state": {"method": "r²SCAN", "program": "our DFT code", "energy_above_hull_meV_per_atom": 7, "magnetic_order": "none"}, "notes_on_the_results": {"notes": ["The remaining notes are on the crystal's structure and ground state.", "Spin–orbit coupling narrows the gap in r²SCAN little, if at all. In our tests on such compounds of Pb, Bi or Po, that gap was typically 20 to 30% narrower than HSE06's, which may itself be too wide."]}, "run_times": {"this_property": ["Our DFT code, r²SCAN single point with Bader charges (40 atoms, 40 k-points): 55 s on 16 vCPUs (AMD EPYC)."]}}